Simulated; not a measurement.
{"formula": "Co2Se", "space_group": "Cmcm", "property": "magnetocrystalline anisotropy and orbital moments", "method": {"name": "r²SCAN with spin–orbit coupling, in the projected form, by second variation, summed by tetrahedra", "program": "dft", "known_error": "On 20 ferromagnetic metals in our tests, given their measured structures and orders, it had the measured easy direction for 16 and the anisotropy constant within a factor of two for 10, but another order can reverse its sign. r²SCAN has no unique form for spins that can tilt. On 60 random magnets with small cells, in the DFT code but with smearing, older PAW data and coarser k-meshes, the spin–orbit part in its multicollinear form, which we trust less, differed from the projected form's by a median of 21%, and had the other sign for 6. In the projected form, second variation came within 10% of self-consistent runs for 56 of the 58 of those that had both."}, "notes": ["The anisotropy field is 2K/M, the magnetic hardness is √(K/μ₀M²), and the bound on the energy product is for a coercivity as large as that field.", "The anisotropy is for 0 K, and includes the dipolar energy. We haven't tested the orbital moments against measurements.", "An element's sites are numbered as they come in the structure.", "The remaining notes are on the crystal's structure and ground state.", "r²SCAN+rVV10 can give a metal moments that are too large, or that the real one lacks, and can choose the wrong order.", "r²SCAN puts the magnetic metals Cr, Fe and Co too low in energy beside many of their compounds, so this crystal's energy above the hull may be too high."], "caution": "The crystal's structure or ground state is in some doubt; see the notes after the results.", "values": {"anisotropy_constant_MJ_per_m3": 0.31, "anisotropy_energy_meV_per_magnetic_atom": 0.045, "easy_axis": "a", "hard_axis": "c", "direction_is_clear_of_the_k_point_error": true, "anisotropy_field_T": 0.96, "magnetic_hardness_parameter": 0.77, "bound_on_the_energy_product_kJ_per_m3": 127, "spin_magnetisation_T": 0.8, "orbital_moments_μB": {"spins along a": {"Co1": 0.089, "Co2": 0.065, "Se": 0.006}, "spins along b": {"Co1": 0.071, "Co2": 0.069, "Se": 0.007}}}, "structure": {"cell": {"a": 3.574, "b": 14.639, "c": 3.586}, "sites": [["Co", "4c", 0, 0.051, 0.25], ["Co", "4c", 0, 0.4429, 0.25], ["Se", "4c", 0, 0.6612, 0.25]], "relaxed_in": "r²SCAN+rVV10", "starting_structure": "a calculated one from the Alexandria database"}, "ground_state": {"method": "r²SCAN+rVV10", "program": "dft", "energy_above_hull_meV_per_atom": 134, "magnetic_order": "ferromagnetic", "kind_of_order_is_decided_in_this_method": false}, "notes_on_the_results": {"notes": ["Spin–orbit coupling is added to the collinear state by second variation. In r²SCAN the spin moments within atomic spheres are Co1 1.93, Co2 1.51 μB.", "The easiest direction is a. Spins along b cost 0.045 meV per magnetic atom more, and along c, the hardest, 0.104. The barrier between the first two is K = 0.305 MJ/m³, to within about 0.061 from the k-points and how they are summed.", "In meV per magnetic atom, the energy along b less that along a is made of +0.0259 from spin–orbit coupling in second variation with smearing, −0.0140 from removing the smearing and +0.0328 from the dipolar fields between the atoms (without a sample's shape). Half the change in each element's spin–orbit energy is Co +0.0256, Se −0.0014. That splits what two elements cause together equally between them, and would add up to the first part if second order were exact. The shares leave out what removing the smearing adds, so they are at best a rough guide to which element causes the anisotropy.", "Orbital moments are means over a site's atoms, projected on orthogonalised (Löwdin) atomic orbitals, in second variation, and positive where parallel to the atom's spin.", "The dipolar part is summed over the spin density of the run without spin–orbit coupling. It leaves out each atom's field on itself, taking an atom to be all the points that lie nearest to it. With touching spheres as the atoms, it would be +0.0320 meV per magnetic atom, in place of +0.0328.", "In its projected form, r²SCAN sees the spin density only along the direction that is being tested, so a tilt of the spins away from that direction has no exchange field.", "The finest k-mesh has 3,456 points. The directions' energies are summed on it by tetrahedra, which have no smearing but converge more slowly with the k-mesh. The density, the spin and orbital moments and the elements' shares have a Gaussian smearing of 0.1 eV. The PAW data and the cutoff, of 561 eV, are the defaults of the DFT code.", "The remaining notes are on the crystal's structure and ground state.", "The magnetic order is undecided, since the lowest states are too close to rank with confidence."]}, "run_times": {"this_property": ["r²SCAN single point (6 atoms, 432 k-points, spin-polarised): 24 s on 4 vCPUs (Intel Xeon).", "NumPy and SciPy, dipolar sum over the spin density: 4 s on 4 vCPUs (Intel Xeon).", "r²SCAN single point with force-theorem magnetic anisotropy, continued from the converged state (6 atoms, 432 k-points, 3,456-point k-mesh for the non-self-consistent bands, spin-polarised): 2.9 min on 4 vCPUs (Intel Xeon).", "Together these used 13 vCPU-minutes."]}}